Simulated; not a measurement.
{"formula": "PmBi2PuO8", "space_group": "C2/m", "property": "effective masses", "method": {"name": "r²SCAN without spin–orbit coupling or phonons, as the bare bands' conductivity masses, averaged over each edge's carriers at 300 K", "program": "Our DFT code and BoltzTraP2 26.3.1", "known_error": "We have no test on magnets or on bands as narrow as its electrons', whose masses depend strongly on the functional, and whose real carriers often hop as small polarons."}, "notes": ["A carrier's mass is the harmonic mean over directions.", "The distance to the next band is the least at one k-point, among the states within 0.1 eV of the edge.", "Real 4f levels, which are left out, can lie within the gap, and then take the place of a band edge.", "The moments are held in their order, which a real crystal may have lost at 300 K. Another order, even of nearly the same energy, can halve or double a heavy mass.", "In reality an actinide's 5f bands are much changed by spin–orbit coupling and by correlation, which are left out, so the figures for any edge that is made of them are only a rough guide.", "The remaining notes are on the crystal's structure and ground state.", "Pm is calculated as trivalent, with its 4f electrons held in the core, so their moment and levels are left out. Its PAW file is pslibrary's, regenerated with an added f projector that was set by agreement with VASP.", "A partly filled 5f shell has several states in r²SCAN, and a calculation can end in one that is up to 0.1 eV per atom above the lowest, with another gap and another ranking of the magnetic orders.", "r²SCAN puts the filled 5f levels of plutonium too high and the empty ones too low, so the real gap may be much wider than r²SCAN's, as it was by 1.5 to 2 eV in our tests of three dioxides.", "The ground state's band edges weren't searched for again with spin–orbit coupling, so its gap with that may be too wide. The ground state's two gaps alone don't show whether spin–orbit coupling has inverted the bands.", "With spin–orbit coupling a gap in r²SCAN is usually too narrow, unless the bands are inverted, so it needn't be nearer the real one than the gap without.", "The ground state's values with spin–orbit coupling are our DFT code's without it, plus the changes that VASP finds in r²SCAN, since our DFT code can't add it with our PAW files that hold 4f electrons in the core.", "r²SCAN can choose the wrong magnetic order, or give one to a crystal that really has none."], "caution": "Some of these results are doubtful; see the notes after them.", "structure": {"cell": {"a": 7.566, "b": 7.5, "c": 7.099, "beta": 92.74}, "sites": [["Pm", "2a", 0, 0, 0], ["Bi", "4i", 0.4755, 0, 0.7628], ["Pu", "2c", 0, 0, 0.5], ["O", "4g", 0, 0.3154, 0], ["O", "4h", 0, 0.2482, 0.5], ["O", "4i", 0.164, 0, 0.296], ["O", "4i", 0.1948, 0, 0.7513]], "relaxed_in": "r²SCAN", "starting_structure": "a calculated one from the Alexandria database"}, "values": {"electron_mass_mₑ": 27, "electron_masses_by_direction_mₑ": {"at 8° from the normal to the bc plane": 21, "along b": 28, "at 8° from c": 36}, "electron_density_of_states_mass_mₑ": 13, "effective_density_of_conduction_states_at_300_K_per_cm3": 1.2e+21, "distance_to_the_next_conduction_band_of_its_spin_eV": 0.0, "hole_mass_mₑ": 1.6, "hole_masses_by_direction_mₑ": {"at 18° from [10−1]": 0.92, "at 14° from [101]": 1.6, "along b": 4.7}, "hole_density_of_states_mass_mₑ": 2.0, "effective_density_of_valence_states_at_300_K_per_cm3": 6.9e+19, "distance_to_the_next_valence_band_of_its_spin_eV": 0.32}, "ground_state": {"method": "r²SCAN", "program": "our DFT code", "energy_above_hull_meV_per_atom": 96, "magnetic_order_without_4f_moments": "antiferromagnetic"}, "notes_on_the_results": {"notes": ["Spin–orbit coupling, which is left out, may take much of so narrow a gap or invert it, which would make these masses false.", "The magnetic cell is twice as large as the crystal's primitive cell. That folds the bands, so the next band can be the same one, brought from another wavevector.", "The remaining notes are on the crystal's structure and ground state.", "The ground state's moments on plutonium are the spins alone, without the orbital moments that spin–orbit coupling brings. The real moments on plutonium, and their order, may be quite different, or they may vanish."]}, "run_times": {"this_property": ["Our DFT code, r²SCAN single point with band energies, 5 runs (24 atoms, 96 k-points, spin-polarised): from 62 s (bands at 42 k-points) to 7.1 min (bands at 219 k-points) on 16 vCPUs, summing to 19 min.", "BoltzTraP2, band interpolation and Boltzmann transport (24 atoms, 14 bands, 494 irreducible k-points): 9 s on 4 vCPUs (AMD EPYC).", "Together these used 5.0 vCPU-hours."]}}